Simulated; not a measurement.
{"formula": "La2Pt4Si3Sb", "space_group": "P-4m2", "property": "Mössbauer parameters", "of": {"nucleus": "121Sb"}, "method": {"name": "r²SCAN", "program": "dft", "known_error": "In our tests its isomer shifts missed 16 measured ones by 0.5 mm/s on average, and its quadrupole couplings missed 83 measured ones of various elements, three of them Sb's, by 10% in the median."}, "notes": ["The parameters are for atoms at rest. Velocities are for the γ ray of 37.13 keV. The coupling is eQVzz, for the ground level's tabulated quadrupole moment Q of −543 mb (Stone, IAEA, INDC(NDS)-0833, 2021).", "The isomer shift is against InSb, from the density at the nucleus by a straight line that is fitted to the measured shifts of 16 sites. In our tests that line put InSb itself at +0.47 mm/s, and not at zero. How well it ranks similar crystals hasn't been tested.", "Spin–orbit coupling is left out, which can move the gradients at and beside Pt and Sb. In our tests it moved some heavy elements' by next to nothing, and Bi's in Bi₂Se₃ by over half."], "values": {"sites": {"Sb": {"isomer_shift_mm_per_s": 1.1, "quadrupole_coupling_mm_per_s": 6.82, "Vzz_1e21_V_per_m2": -15.6, "asymmetry": 0, "Vzz_axis": "along c"}}}, "structure": {"cell": {"a": 4.394, "c": 10.077}, "sites": [["La", "2g", 0, 0.5, 0.2428], ["Pt", "1a", 0, 0, 0], ["Pt", "1b", 0.5, 0.5, 0], ["Pt", "2g", 0, 0.5, 0.6382], ["Si", "1c", 0.5, 0.5, 0.5], ["Si", "2g", 0, 0.5, 0.8792], ["Sb", "1d", 0, 0, 0.5]], "relaxed_in": "r²SCAN", "starting_structure": "a calculated one from the Alexandria database"}, "ground_state": {"method": "r²SCAN", "program": "dft", "energy_above_hull_meV_per_atom": 83, "magnetic_order": "none"}, "notes_on_the_results": {"notes": ["By Löwdin's projections, Sb's valence shell holds 1.53 s and 3.32 p electrons, of which the p orbital along the axis of Vzz holds 1.21 electrons, and the two across it 1.05 each on average. These counts move charge from anions to cations, so they compare only between sites with like neighbours, and to about 0.03 electron. In our tests an imbalance of under 0.2 electron followed the gradient poorly. In a few test crystals an s electron was worth about −19 mm/s of shift, and a p electron +1."]}, "run_times": {"this_property": ["r²SCAN single point with electric field gradients (10 atoms, 2,028 k-points): 29 s on 16 vCPUs (AMD EPYC).", "r²SCAN single point with electric field gradients (10 atoms, 968 k-points): 55 s on 4 vCPUs (AMD EPYC).", "r²SCAN single point (10 atoms, 432 k-points): 46 s on 4 vCPUs (AMD EPYC).", "Together these used 14 vCPU-minutes."]}}